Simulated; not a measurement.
{"formula": "Mg3MoN4", "space_group": "Pmn2_1", "property": "core-level shift in X-ray photoemission", "of": {"line": "Mo 3d", "reference": "molybdenum, in space group 229"}, "method": {"name": "r²SCAN without spin–orbit coupling, with a core electron taken out of one atom in a supercell of 64 atoms, and the valence electrons relaxed (ΔSCF). Our own script subtracts the reference crystal's result", "program": "VASP 6.6.1, with our DFT code and pydefect 0.10.1 for a charged supercell's images", "known_error": "In our tests on 31 lines of mostly covalent crystals with a gap and no oxygen or halogen, it missed the measured shifts by 0.3 eV on average, usually too high, and by about 0.9 in diamond, AlN and ZnS, while in ionic oxides most shifts were about 1 eV too high."}, "notes": ["The hole leaves the supercell charged. The screening part includes a correction of +0.46 eV for its periodic images, with the electrons' permittivity of 4.7 to 5.0 that our DFT code gives in r²SCAN.", "Counted from the valence band's top, as the known error's measurements of such crystals are too, a shift tells as much of that top as of the atom's charge. Counted from the Fermi level, as most spectra are, the line would lie higher by up to that top's real distance from the conduction band. The top is r²SCAN's, whose error differs between kinds of state, so a small shift between two crystals with unlike tops may be the functional's.", "A positive shift is a higher binding energy than the reference's. The initial-state part is from the level's depth in the ground state, and the screening part is positive where the hole is screened less well than in the reference. Satellites, vibrations and surfaces are left out.", "The level's depth is from the crystal's own cell, and the screening part from two runs of the supercell with the same settings, with the hole and without. There the hole's atom is a species of its own, and the others may have softer PAW files.", "The reference was calculated at its measured structure.", "The remaining notes are on the crystal's structure and ground state.", "The gap in r²SCAN is typically 20 to 30% too narrow, by our tests."], "caution": "The crystal's structure or ground state is in some doubt; see the notes after the results.", "values": {"binding_energy_from_the_valence_band_top_eV": 228.73, "binding_energy_shift_eV": 0.83, "initial_state_part_eV": -0.59, "screening_part_eV": 1.42, "counted_from": "the valence band's top", "reference_counted_from": "the Fermi level"}, "structure": {"cell": {"a": 6.726, "b": 5.816, "c": 5.229}, "sites": [["Mg", "2a", 0, 0.1612, 0], ["Mg", "4b", 0.2476, 0.3309, 0.4993], ["Mo", "2a", 0, 0.8293, 0.4906], ["N", "2a", 0, 0.1351, 0.5969], ["N", "2a", 0, 0.8266, 0.1381], ["N", "4b", 0.2305, 0.6774, 0.5976]], "relaxed_in": "r²SCAN", "starting_structure": "a calculated one from the Materials Project"}, "ground_state": {"method": "r²SCAN", "program": "our DFT code", "energy_above_hull_meV_per_atom": 0, "magnetic_order": "none"}, "notes_on_the_results": {"notes": ["The remaining notes are on the crystal's structure and ground state.", "Learned potentials relaxed some other structures of this formula and put them higher, and DFT didn't calculate them, so one may still be lower."]}, "run_times": {"this_property": ["Our DFT code, r²SCAN DFPT permittivity and Born charges with their ground state (16 atoms, 48 k-points, further k-points of its own for the field's response): 12 s on 16 vCPUs (AMD EPYC).", "pydefect, image-charge correction: 2 s on 4 vCPUs (Intel Xeon).", "Its runs, timed or not, include those on its reference."]}}